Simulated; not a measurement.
{"formula": "Ca9CdO10", "space_group": "C2/m", "property": "point defect", "of": {"defect": "O vacancy", "site": ["O", "8j", 0.2481, 0.1006, 0.248]}, "method": {"name": "DD-RSH-CAM supercell at one k-point, with the atoms held where r²SCAN left them after a search in PBEsol, and corrected for its size", "program": "VASP 6.6.1, with our DFT code for the band gap and the permittivities, and pydefect 0.10.1 for the correction", "known_error": "Seven anion vacancies' levels were 0.2 eV from measured ones on average."}, "notes": ["In our tests on nine oxides of Zn, Cd or main-group metals, DD-RSH-CAM's gap was always wider than the measured one, by 0.7 eV on average. So this gap may be too wide, and levels may lie nearer one edge or both than is given.", "The remaining notes are on the crystal's structure and ground state.", "The gap in r²SCAN is typically 20 to 30% too narrow, by our tests."], "caution": "Some of these results are doubtful; see the notes after them.", "values": {"host_band_gap_eV": 6.5, "stable_charges": [2, 1, 0], "further_charges_may_be_stable": true, "transition_levels": [{"charges": "+2/+1", "above_valence_band_eV": 3.15, "below_conduction_band_eV": 3.36}, {"charges": "+1/0", "above_valence_band_eV": 3.96, "below_conduction_band_eV": 2.54}]}, "structure": {"cell": {"a": 5.859, "b": 16.909, "c": 5.859, "beta": 109.48}, "sites": [["Ca", "2a", 0, 0, 0], ["Ca", "4g", 0, 0.2006, 0], ["Ca", "4g", 0, 0.4008, 0], ["Ca", "4h", 0, 0.0994, 0.5], ["Ca", "4h", 0, 0.301, 0.5], ["Cd", "2d", 0, 0.5, 0.5], ["O", "4i", 0.2477, 0, 0.7522], ["O", "8j", 0.2481, 0.1006, 0.248], ["O", "8j", 0.2501, 0.1998, 0.75]], "relaxed_in": "r²SCAN", "starting_structure": "a guess, made by putting other elements into another crystal's structure, and relaxing or resizing it with learned potentials"}, "ground_state": {"method": "r²SCAN", "program": "our DFT code", "energy_above_hull_meV_per_atom": 0, "magnetic_order": "none"}, "notes_on_the_results": {"notes": ["Charges from +2 to 0 were calculated, in a supercell of 60 atoms whose images lie 9.6 Å apart. There, at one mean-value k-point, away from Γ, VASP relaxed eight defect structures with PBEsol, and then, with r²SCAN, the best at each charge that the defect held. A relaxation stops, often at its first step in the second functional, once it is predicted to gain under 4 meV more in the first or 8 meV in the second, and that gain is counted. One that runs out of steps may have up to 50 meV left. The size correction (after Kumagai and Oba) uses a static permittivity of 14.3. Of three sites it is on the one that is lowest at a charge of +2, by 0.14 and 0.43 eV in PBEsol. Its other charges were started only there, and on another site its levels may differ.", "VASP then ran DD-RSH-CAM on three of the defect's structures and on the perfect cell, with the atoms held. Those are the states that were stable in r²SCAN or might become so, and the hybrid hasn't tested any other charge. The valence-band top is the perfect cell's highest level, moved by r²SCAN's step from its k-point to the true top, and the gap of 6.5 eV is DD-RSH-CAM's by our DFT code. DD-RSH-CAM's share of exact exchange falls from 100% at short range to 27% at long range, which is the inverse of the crystal's electronic permittivity, and is half way between at 0.3 Å.", "As the Fermi level rises through the gap, the defect's charge goes from +2 to +1, then 0. (+2/+1) lies 3.15 eV above the valence-band top and 3.36 eV below the conduction-band bottom. (+1/0) lies 3.96 eV above the valence-band top and 2.54 eV below the conduction-band bottom. No negative state was found to be stable in the gap.", "Counting from the valence-band top, the study from r²SCAN's energies, in HSE06's gap of 5.1 eV, has (+2/+1) at 2.25 eV; (+1/0) at 2.93 eV. That puts (+2/+1) 2.85 eV and (+1/0) 2.16 eV below HSE06's conduction-band bottom.", "At a charge of +2, its 5 nearest Ca (at first 2.39 Å away) move about 0.15 Å outwards, and its nearest Cd (at first 2.41 Å away) moves about 0.15 Å outwards. At a charge of +1, with one unpaired electron and 58% of the atoms' spin on one Cd and four O, its 5 nearest Ca (at first 2.39 Å away) move about 0.1 Å outwards, and its nearest Cd (at first 2.41 Å away) moves by under 0.05 Å on average. At a charge of 0, its 5 nearest Ca (at first 2.39 Å away) move about 0.1 Å outwards, and its nearest Cd (at first 2.41 Å away) moves about 0.55 Å inwards.", "No run was made at a negative charge, since the search stops where PBEsol shows no level of the defect's own for more electrons, so such a state isn't ruled out."]}, "run_times": {"this_property": ["Our DFT code, r²SCAN DFPT permittivity and Born charges with their ground state (20 atoms, 40 k-points, further k-points of its own for the field's response): 59 s on 16 vCPUs (Intel Xeon).", "Our DFT code, RPA@r²SCAN dielectric matrix at one q-point with its ground state (20 atoms, 3 k-points, 1,141 empty bands, 150 eV screening cutoff): 20 s on 16 vCPUs (AMD EPYC).", "Our DFT code, DD-RSH-CAM single point (20 atoms, 24 k-points): 95 s on 16 vCPUs (Intel Xeon).", "Our DFT code, DD-RSH-CAM's screened stand-in single point with band energies (20 atoms, 24 k-points, bands at 4 k-points): 2.8 min on 16 vCPUs (Intel Xeon).", "Our DFT code, r²SCAN single point (20 atoms, 40 k-points): 22 s on 4 vCPUs (Intel Xeon).", "Our DFT code, HSE06 single point with band energies (20 atoms, 24 k-points, bands at 4 k-points): 3.2 min on 16 vCPUs (Intel Xeon).", "Our DFT code, r²SCAN single point with band energies (20 atoms, 75 k-points, bands at 4 k-points): 43 s on 4 vCPUs (Intel Xeon).", "Our DFT code, r²SCAN DFPT Γ-point phonons, permittivity and Born charges with their ground state (20 atoms, 40 k-points, further k-points of its own for the field's response): 29 s on 16 vCPUs (AMD EPYC).", "pydefect, finite-size charge corrections, 10 runs: 1 to 4 s each on 4 vCPUs (AMD EPYC), summing to 24 s.", "Its runs, timed or not, include those on the perfect crystal, and the semilocal search for the defect's structures."]}}